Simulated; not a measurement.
{"formula": "LiBiMgO4", "space_group": "Imma", "property": "Bader charges", "method": {"name": "r²SCAN, with Bader's analysis of the density", "program": "our DFT code", "known_error": "In our tests on over 100 crystals, our DFT code's and VASP's mean charges of an element differed by 0.01 e in the median, and by about 0.3 e at most, in perchlorates, where our DFT code's match a calculation with all the electrons."}, "notes": ["Sites are numbered by element in the order of the structure's list, and are given only where an element's atoms differ by 0.05 e or more.", "A Bader charge is not an oxidation state: in a salt it's usually smaller, and in an alloy it also counts how the atoms share the space.", "Our own script averages the atoms' charges, and gives any maximum of the density on a bond between two like atoms of a non-metal or metalloid to those atoms.", "The values leave out spin–orbit coupling.", "The remaining notes are on the crystal's structure and ground state.", "The gap in r²SCAN is typically 20 to 30% too narrow, by our tests."], "structure": {"cell": {"a": 6.104, "b": 6.464, "c": 8.672}, "sites": [["Li", "4e", 0, 0.25, 0.6404], ["Bi", "4a", 0, 0, 0], ["Mg", "4c", 0.25, 0.25, 0.25], ["O", "8h", 0, 0.0265, 0.2346], ["O", "8i", 0.2353, 0.25, 0.0049]], "relaxed_in": "r²SCAN", "starting_structure": "a calculated one from the Alexandria database"}, "values": {"mean_charges_e": {"Li": 0.91, "Bi": 2.53, "Mg": 1.75, "O": -1.3}, "charges_of_unlike_sites_e": {"O1": -1.33, "O2": -1.27}, "mean_basin_volumes_Å3": {"Li": 3.5, "Bi": 12.7, "Mg": 4.7, "O": 16.2}}, "ground_state": {"method": "r²SCAN", "program": "our DFT code", "energy_above_hull_meV_per_atom": 12, "magnetic_order": "none"}, "run_times": {"this_property": ["Our DFT code, r²SCAN single point with Bader charges (14 atoms, 6×6×6 k-mesh): 28 s on 4 vCPUs (Intel Xeon)."]}}